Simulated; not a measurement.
{"material": "amorphous Zr₀.₆Ge₀.₄O₂ on Si", "family": "amorphous insulators on silicon, germanium and other cubic channels", "design": {"channel": "Si", "host": "Zr", "guest": "Ge", "share": 0.4, "nitrogen": 0}, "what": "one periodic stack of amorphous Zr₀.₆Ge₀.₄O₂ and Si(001), with two interfaces", "formula": "Zr24Ge16O96Si88", "method": "A stack is periodic, with two abrupt interfaces on Si(001), and has no native oxide, interlayer, hydrogen or fixed charge. The insulator has just enough extra anions to take the electrons of the faces' cut bonds. The insulator was melted and quenched between the faces by the learned potential PET-MAD, with every mass set to 25 u, under restraints that keep the channel whole, its back bonds free of anions, the anions apart and the film unpolarised. Then r²SCAN relaxed it for up to about eight steps at one k-point, with the channel's inner planes held, and lined up the two sides by the potentials at their atoms. The insulator's edges are medians over 6 cells of the glass alone, which PET-MAD quenched and r²SCAN relaxed. They are from PBE0 with 1/ε∞ of exact exchange, in one snapshot of PET-MAD's zero-point and 300 K vibrations. The channel's edges are HSE06's at r²SCAN's lattice, with the valence edge raised as spin–orbit coupling raises r²SCAN's. The code is our DFT code, but for the channel's lattice and spin–orbit shift and the glass's ε∞, which are VASP's.", "check_against_measurements": {"summary": "This method failed its check, against internal photoemission from one group on 12 channels and photoemission from seven groups on silicon. Between channels, a change in the insulator's conduction edge over the channel's valence edge was 0.68 eV off (root mean square), where 0.5 was allowed and predicting no change gives 0.70. A change of insulator was 0.69 eV off for electrons, against 0.64, and 0.87 for holes, against 0.92. Without silica, both were about twice as far off as predicting no change. Against internal photoemission, the conduction edges of insulators other than silica lay 0.5 eV too low on silicon, on average, and 0.5 eV too high on germanium. Barriers for holes were 0.7 eV too high on average, and Al₂O₃'s and HfO₂'s on silicon 0.9 to 2.3 eV too high. Nine of the alloy channels weren't compared, SiGe among them. The channel's gap, which the barrier for electrons subtracts, is unchecked, as are the density, the permittivity and the bonds.", "properties": {}}, "caveats": ["The potential feels no long-range field, and it sets where the ions near the interface end up, and so the interface's dipole. Melting eight pairs again in r²SCAN moved their mean barriers by up to 0.7 eV, and the standard errors leave that out.", "A stack has a gap if r²SCAN gives it over 0.3 eV at its one k-point. The others are averaged in, and the mean is unsound if they are the majority.", "By our own rule, a cell is partly crystallised if its cations' strongest Bragg peak is over half a perfect crystal's. Glassy ones have 0.15 to 0.4 of it, and some lie between.", "The hybrid's gaps of these glasses can miss those of real films by about 2 eV either way. Silica's is 9.9 eV against a measured 8.9 (Afanas'ev and Stesmans, 2000)."], "why_null": "On silicon, melts by this potential put the conduction edges of Al₂O₃, AlN and ZrO₂ 0.9 to 1.7 eV below those from internal photoemission, so such melts' barriers are left null where the cations are mostly Al or mostly Zr.", "against_photoemission": "This very pair wasn't compared. In the check's ZrO₂ on Si, the insulator's conduction edge over the channel's valence edge is 0.57 eV below the median of 3 series of measurements (whose values span 1.0 eV), and the barrier for holes is 0.30 eV above the median of 3 series of measurements (whose values span 0.6 eV). This design may miss by another amount.", "this_stack": {"electron_barrier_ev": null, "hole_barrier_ev": null, "r2scan_gap_at_one_k_point_ev": 0.391}, "mean_of_all_stacks": {"electron_barrier_ev": null, "hole_barrier_ev": null, "percent_with_a_gap": 60.0}, "partly_crystallised": false, "strongest_bragg_peak_of_the_cations": 0.193, "mean_atom_of_the_channel_faces": {"bonds_to_insulator_anions": 2.062, "bonds_to_insulator_cations": 0.0, "bonds_along_the_face": 0.0, "share_with_under_four_bonds": 0.0}, "largest_force_left_ev_angstrom": 0.538, "quench_ps": 14.1, "structure_from_learned_potential": {"lattice_angstrom": [[10.88, 0.0, 0.0], [0.0, 10.88, 0.0], [0.0, 0.0, 32.943]], "sites_fractional": [["Si", 0.9789, 0.9872, 0.4188], ["Si", 0.2811, 0.2555, 0.418], ["Si", 0.0292, 0.5245, 0.4125], ["Si", 0.2436, 0.7272, 0.4172], ["Si", 0.524, 0.0249, 0.4057], ["Si", 0.733, 0.2313, 0.4095], ["Si", 0.4875, 0.4701, 0.4162], ["Si", 0.7781, 0.771, 0.4115], ["Si", 0.1339, 0.3693, 0.3753], ["Si", 0.3781, 0.1314, 0.3677], ["Si", 0.1323, 0.8798, 0.3777], ["Si", 0.3824, 0.6205, 0.3745], ["Si", 0.6265, 0.3759, 0.3698], ["Si", 0.882, 0.1241, 0.3718], ["Si", 0.6317, 0.8731, 0.3699], ["Si", 0.8852, 0.6284, 0.3704], ["Si", 0.0049, 0.2527, 0.3318], ["Si", 0.2493, 0.9999, 0.3316], ["Si", 0.0087, 0.7579, 0.3312], ["Si", 0.2531, 0.4984, 0.332], ["Si", 0.5028, 0.2548, 0.328], ["Si", 0.7538, 0.0025, 0.3297], ["Si", 0.5008, 0.7481, 0.3314], ["Si", 0.7539, 0.5039, 0.3309], ["Si", 0.125, 0.125, 0.289], ["Si", 0.375, 0.375, 0.289], ["Si", 0.125, 0.625, 0.289], ["Si", 0.375, 0.875, 0.289], ["Si", 0.625, 0.125, 0.289], ["Si", 0.875, 0.375, 0.289], ["Si", 0.625, 0.625, 0.289], ["Si", 0.875, 0.875, 0.289], ["Si", 0.0, 0.0, 0.2477], ["Si", 0.25, 0.25, 0.2477], ["Si", 0.0, 0.5, 0.2477], ["Si", 0.25, 0.75, 0.2477], ["Si", 0.5, 0.0, 0.2477], ["Si", 0.75, 0.25, 0.2477], ["Si", 0.5, 0.5, 0.2477], ["Si", 0.75, 0.75, 0.2477], ["Si", 0.125, 0.375, 0.2064], ["Si", 0.375, 0.125, 0.2064], ["Si", 0.125, 0.875, 0.2064], ["Si", 0.375, 0.625, 0.2064], ["Si", 0.625, 0.375, 0.2064], ["Si", 0.875, 0.125, 0.2064], ["Si", 0.625, 0.875, 0.2064], ["Si", 0.875, 0.625, 0.2064], ["Si", 0.0, 0.25, 0.1651], ["Si", 0.25, 0.0, 0.1651], ["Si", 0.0, 0.75, 0.1651], ["Si", 0.25, 0.5, 0.1651], ["Si", 0.5, 0.25, 0.1651], ["Si", 0.75, 0.0, 0.1651], ["Si", 0.5, 0.75, 0.1651], ["Si", 0.75, 0.5, 0.1651], ["Si", 0.125, 0.125, 0.1238], ["Si", 0.375, 0.375, 0.1238], ["Si", 0.125, 0.625, 0.1238], ["Si", 0.375, 0.875, 0.1238], ["Si", 0.625, 0.125, 0.1238], ["Si", 0.875, 0.375, 0.1238], ["Si", 0.625, 0.625, 0.1238], ["Si", 0.875, 0.875, 0.1238], ["Si", 0.9992, 0.9999, 0.0824], ["Si", 0.2498, 0.2493, 0.081], ["Si", 0.9957, 0.4981, 0.0813], ["Si", 0.2454, 0.7583, 0.0825], ["Si", 0.497, 0.9975, 0.0812], ["Si", 0.7494, 0.2553, 0.0824], ["Si", 0.4988, 0.4981, 0.0824], ["Si", 0.7488, 0.7508, 0.0814], ["Si", 0.1206, 0.3725, 0.0393], ["Si", 0.364, 0.1128, 0.0393], ["Si", 0.1231, 0.8817, 0.0389], ["Si", 0.3723, 0.6294, 0.0444], ["Si", 0.6233, 0.3755, 0.0393], ["Si", 0.875, 0.1287, 0.0426], ["Si", 0.6216, 0.8717, 0.0387], ["Si", 0.8678, 0.6219, 0.0394], ["Si", 0.0168, 0.2219, 0.9967], ["Si", 0.2261, 0.0164, 0.9799], ["Si", 0.0095, 0.7343, 0.9988], ["Si", 0.2234, 0.534, 0.0044], ["Si", 0.5163, 0.2227, 0.0017], ["Si", 0.7318, 0.0242, 0.0019], ["Si", 0.5082, 0.7249, 0.9984], ["Si", 0.7205, 0.5216, 0.9942], ["O", 0.6975, 0.9829, 0.8311], ["Ge", 0.5133, 0.0634, 0.7823], ["O", 0.2618, 0.1297, 0.63], ["Zr", 0.5958, 0.8431, 0.8581], ["O", 0.4251, 0.5189, 0.7376], ["O", 0.2089, 0.3613, 0.6001], ["O", 0.9712, 0.4702, 0.4523], ["Ge", 0.3104, 0.827, 0.5081], ["Zr", 0.884, 0.3689, 0.4956], ["Ge", 0.6661, 0.2828, 0.6937], ["O", 0.7565, 0.8836, 0.6834], ["O", 0.1254, 0.5847, 0.7388], ["O", 0.0703, 0.0849, 0.7796], ["Zr", 0.0603, 0.0675, 0.6232], ["O", 0.0303, 0.2385, 0.6453], ["Zr", 0.8966, 0.393, 0.9142], ["Ge", 0.6956, 0.5611, 0.6644], ["Zr", 0.723, 0.2196, 0.8441], ["O", 0.9457, 0.2738, 0.9579], ["O", 0.7699, 0.2949, 0.4517], ["O", 0.5337, 0.273, 0.7243], ["Zr", 0.7947, 0.7585, 0.7244], ["O", 0.1843, 0.8915, 0.9559], ["O", 0.3689, 0.5805, 0.6076], ["Ge", 0.3764, 0.6456, 0.825], ["Zr", 0.0487, 0.9819, 0.7281], ["O", 0.9314, 0.7614, 0.9572], ["O", 0.2928, 0.1729, 0.5426], ["O", 0.9002, 0.532, 0.8671], ["O", 0.1245, 0.916, 0.6602], ["Zr", 0.2507, 0.4399, 0.7348], ["O", 0.2235, 0.9615, 0.4994], ["O", 0.1795, 0.0993, 0.7078], ["O", 0.2722, 0.3291, 0.6846], ["Ge", 0.7753, 0.0043, 0.7845], ["O", 0.0324, 0.2792, 0.5122], ["O", 0.4858, 0.9501, 0.8976], ["O", 0.7182, 0.705, 0.449], ["O", 0.1195, 0.122, 0.9813], ["O", 0.6128, 0.6599, 0.6978], ["O", 0.4442, 0.9893, 0.4441], ["O", 0.5208, 0.2035, 0.4954], ["Zr", 0.9319, 0.4514, 0.7355], ["Ge", 0.2206, 0.3785, 0.9307], ["O", 0.1879, 0.1897, 0.8306], ["O", 0.6669, 0.6795, 0.8402], ["Zr", 0.0973, 0.6708, 0.6749], ["Ge", 0.6506, 0.6406, 0.4962], ["O", 0.6287, 0.4087, 0.6605], ["Zr", 0.4808, 0.1394, 0.9137], ["O", 0.0611, 0.4701, 0.9218], ["O", 0.4175, 0.7415, 0.866], ["O", 0.4659, 0.2689, 0.9587], ["O", 0.2052, 0.937, 0.8602], ["O", 0.118, 0.6337, 0.9908], ["Ge", 0.2675, 0.6942, 0.5919], ["O", 0.08, 0.3416, 0.7503], ["O", 0.1669, 0.8772, 0.7717], ["O", 0.453, 0.2895, 0.6073], ["O", 0.0041, 0.7833, 0.7163], ["O", 0.2574, 0.7074, 0.5389], ["Zr", 0.0951, 0.5655, 0.868], ["Zr", 0.4003, 0.0736, 0.4974], ["Ge", 0.2857, 0.8721, 0.6588], ["O", 0.7169, 0.8285, 0.9046], ["O", 0.2551, 0.1818, 0.4597], ["O", 0.1236, 0.672, 0.6151], ["O", 0.3216, 0.8394, 0.6083], ["O", 0.3947, 0.233, 0.873], ["O", 0.5547, 0.4967, 0.4587], ["O", 0.6679, 0.3939, 0.8319], ["O", 0.6441, 0.0275, 0.7525], ["O", 0.9604, 0.9295, 0.8943], ["O", 0.9084, 0.0746, 0.7071], ["O", 0.3918, 0.9703, 0.6799], ["Ge", 0.5459, 0.6465, 0.7491], ["O", 0.2645, 0.4809, 0.885], ["O", 0.265, 0.73, 0.6847], ["Zr", 0.1122, 0.1185, 0.51], ["O", 0.4301, 0.491, 0.825], ["O", 0.7576, 0.2923, 0.5317], ["O", 0.4363, 0.7187, 0.7819], ["O", 0.878, 0.8766, 0.4244], ["O", 0.8844, 0.3961, 0.7901], ["Ge", 0.7985, 0.0329, 0.6703], ["O", 0.1326, 0.6281, 0.4238], ["Zr", 0.3422, 0.1408, 0.695], ["O", 0.8404, 0.1481, 0.7974], ["Zr", 0.7734, 0.5485, 0.82], ["O", 0.6796, 0.1435, 0.6677], ["O", 0.6443, 0.5216, 0.7671], ["O", 0.4433, 0.9066, 0.5219], ["Zr", 0.0145, 0.2567, 0.8049], ["O", 0.312, 0.7549, 0.4594], ["O", 0.8152, 0.9874, 0.9631], ["Ge", 0.8495, 0.8716, 0.9284], ["O", 0.0139, 0.7423, 0.8376], ["O", 0.0694, 0.0595, 0.5649], ["O", 0.6136, 0.6245, 0.9855], ["O", 0.0853, 0.4772, 0.6747], ["O", 0.1675, 0.7271, 0.8989], ["O", 0.0113, 0.0519, 0.4607], ["Zr", 0.6124, 0.3565, 0.5056], ["O", 0.5614, 0.2054, 0.8042], ["Zr", 0.072, 0.7205, 0.7779], ["Zr", 0.3333, 0.8527, 0.9165], ["O", 0.4325, 0.7731, 0.9597], ["O", 0.8834, 0.0241, 0.626], ["O", 0.656, 0.5899, 0.615], ["O", 0.1065, 0.4091, 0.8319], ["O", 0.4406, 0.9679, 0.8173], ["O", 0.7574, 0.5118, 0.5028], ["O", 0.3385, 0.0433, 0.9475], ["O", 0.8798, 0.8967, 0.7662], ["O", 0.8032, 0.3412, 0.7129], ["O", 0.3788, 0.3689, 0.425], ["Zr", 0.5241, 0.3827, 0.7804], ["O", 0.8941, 0.6253, 0.7698], ["O", 0.6574, 0.7661, 0.7624], ["O", 0.3287, 0.3373, 0.7783], ["O", 0.2147, 0.6348, 0.8164], ["O", 0.7712, 0.4705, 0.9516], ["O", 0.6191, 0.1161, 0.9874], ["Zr", 0.2898, 0.3483, 0.8413], ["O", 0.2945, 0.4866, 0.9648], ["O", 0.371, 0.0916, 0.757], ["O", 0.8429, 0.592, 0.6873], ["O", 0.6523, 0.1705, 0.8954], ["O", 0.6341, 0.1211, 0.4175], ["Ge", 0.0807, 0.8428, 0.8747], ["Zr", 0.2408, 0.0267, 0.8055], ["Ge", 0.1434, 0.3477, 0.6484], ["O", 0.5236, 0.4566, 0.5455], ["Zr", 0.5099, 0.4699, 0.6029], ["Ge", 0.3113, 0.2335, 0.5916], ["O", 0.8922, 0.2738, 0.8654]]}, "structure_after_r2scan": {"lattice_angstrom": [[10.88, 0.0, 0.0], [0.0, 10.88, 0.0], [0.0, 0.0, 32.943]], "sites_fractional": [["Si", 0.975, 0.9875, 0.4185], ["Si", 0.2809, 0.2559, 0.4183], ["Si", 0.0265, 0.5259, 0.4122], ["Si", 0.2403, 0.727, 0.4167], ["Si", 0.5233, 0.0258, 0.4074], ["Si", 0.7311, 0.233, 0.4113], ["Si", 0.486, 0.4702, 0.4167], ["Si", 0.7769, 0.7718, 0.4117], ["Si", 0.1327, 0.3693, 0.3752], ["Si", 0.3768, 0.1303, 0.368], ["Si", 0.1297, 0.8806, 0.3775], ["Si", 0.3823, 0.6214, 0.3748], ["Si", 0.6266, 0.3776, 0.3705], ["Si", 0.8791, 0.1262, 0.3722], ["Si", 0.6304, 0.8748, 0.3701], ["Si", 0.8834, 0.6298, 0.3697], ["Si", 0.004, 0.2523, 0.3319], ["Si", 0.2486, 0.9994, 0.3315], ["Si", 0.0081, 0.7581, 0.3314], ["Si", 0.2534, 0.4985, 0.3326], ["Si", 0.5029, 0.2548, 0.3292], ["Si", 0.7533, 0.003, 0.3303], ["Si", 0.5008, 0.7484, 0.3315], ["Si", 0.7532, 0.5038, 0.3308], ["Si", 0.125, 0.125, 0.289], ["Si", 0.375, 0.375, 0.289], ["Si", 0.125, 0.625, 0.289], ["Si", 0.375, 0.875, 0.289], ["Si", 0.625, 0.125, 0.289], ["Si", 0.875, 0.375, 0.289], ["Si", 0.625, 0.625, 0.289], ["Si", 0.875, 0.875, 0.289], ["Si", 0.0, 0.0, 0.2477], ["Si", 0.25, 0.25, 0.2477], ["Si", 0.0, 0.5, 0.2477], ["Si", 0.25, 0.75, 0.2477], ["Si", 0.5, 0.0, 0.2477], ["Si", 0.75, 0.25, 0.2477], ["Si", 0.5, 0.5, 0.2477], ["Si", 0.75, 0.75, 0.2477], ["Si", 0.125, 0.375, 0.2064], ["Si", 0.375, 0.125, 0.2064], ["Si", 0.125, 0.875, 0.2064], ["Si", 0.375, 0.625, 0.2064], ["Si", 0.625, 0.375, 0.2064], ["Si", 0.875, 0.125, 0.2064], ["Si", 0.625, 0.875, 0.2064], ["Si", 0.875, 0.625, 0.2064], ["Si", 0.0, 0.25, 0.1651], ["Si", 0.25, 0.0, 0.1651], ["Si", 0.0, 0.75, 0.1651], ["Si", 0.25, 0.5, 0.1651], ["Si", 0.5, 0.25, 0.1651], ["Si", 0.75, 0.0, 0.1651], ["Si", 0.5, 0.75, 0.1651], ["Si", 0.75, 0.5, 0.1651], ["Si", 0.125, 0.125, 0.1238], ["Si", 0.375, 0.375, 0.1238], ["Si", 0.125, 0.625, 0.1238], ["Si", 0.375, 0.875, 0.1238], ["Si", 0.625, 0.125, 0.1238], ["Si", 0.875, 0.375, 0.1238], ["Si", 0.625, 0.625, 0.1238], ["Si", 0.875, 0.875, 0.1238], ["Si", 0.0005, 0.0001, 0.0813], ["Si", 0.2484, 0.2516, 0.082], ["Si", 0.9943, 0.4981, 0.0823], ["Si", 0.2455, 0.7565, 0.0827], ["Si", 0.4977, 0.9959, 0.0816], ["Si", 0.7486, 0.2559, 0.0823], ["Si", 0.4981, 0.4979, 0.0825], ["Si", 0.7474, 0.7504, 0.0818], ["Si", 0.1189, 0.3743, 0.0408], ["Si", 0.3665, 0.1177, 0.0411], ["Si", 0.1084, 0.8609, 0.0372], ["Si", 0.3697, 0.627, 0.0443], ["Si", 0.6186, 0.3728, 0.0387], ["Si", 0.8742, 0.129, 0.0426], ["Si", 0.6205, 0.8701, 0.0388], ["Si", 0.8564, 0.6108, 0.0408], ["Si", 0.0156, 0.2287, 0.9991], ["Si", 0.2426, 0.0429, 0.9866], ["Si", 0.9931, 0.7152, 0.0006], ["Si", 0.2203, 0.531, 0.0051], ["Si", 0.5147, 0.2192, 0.0025], ["Si", 0.7306, 0.0229, 0.0034], ["Si", 0.5058, 0.7236, 0.9998], ["Si", 0.7127, 0.5178, 0.9954], ["O", 0.6984, 0.9879, 0.8311], ["Ge", 0.5095, 0.0686, 0.7813], ["O", 0.2545, 0.1336, 0.6291], ["Zr", 0.603, 0.8441, 0.8572], ["O", 0.4224, 0.5251, 0.7367], ["O", 0.2033, 0.3646, 0.5996], ["O", 0.9657, 0.4721, 0.4517], ["Ge", 0.302, 0.8277, 0.5072], ["Zr", 0.8848, 0.3751, 0.497], ["Ge", 0.6687, 0.2908, 0.693], ["O", 0.7515, 0.8886, 0.6829], ["O", 0.1199, 0.587, 0.7396], ["O", 0.0636, 0.0885, 0.7785], ["Zr", 0.0528, 0.0732, 0.6209], ["O", 0.0246, 0.2421, 0.6454], ["Zr", 0.8938, 0.3945, 0.9156], ["Ge", 0.6983, 0.5662, 0.6623], ["Zr", 0.7185, 0.221, 0.8448], ["O", 0.9477, 0.2782, 0.9588], ["O", 0.7664, 0.2944, 0.4542], ["O", 0.5412, 0.285, 0.7254], ["Zr", 0.7902, 0.7631, 0.7236], ["O", 0.1835, 0.9072, 0.9951], ["O", 0.3628, 0.5834, 0.606], ["Ge", 0.3736, 0.6476, 0.8245], ["Zr", 0.0419, 0.985, 0.7267], ["O", 0.9276, 0.7537, 0.9572], ["O", 0.2925, 0.1761, 0.5428], ["O", 0.8985, 0.5352, 0.8673], ["O", 0.1145, 0.9227, 0.6592], ["Zr", 0.2489, 0.4441, 0.734], ["O", 0.2179, 0.963, 0.4988], ["O", 0.1757, 0.1007, 0.7079], ["O", 0.268, 0.3304, 0.6844], ["Ge", 0.7728, 0.0105, 0.7838], ["O", 0.0356, 0.286, 0.5116], ["O", 0.489, 0.9476, 0.8976], ["O", 0.7143, 0.6984, 0.4473], ["O", 0.1267, 0.1364, 0.9841], ["O", 0.6178, 0.6592, 0.6979], ["O", 0.4462, 0.9871, 0.4461], ["O", 0.5261, 0.1968, 0.4983], ["Zr", 0.9335, 0.4574, 0.7357], ["Ge", 0.2163, 0.3832, 0.929], ["O", 0.1842, 0.1949, 0.8286], ["O", 0.6676, 0.6821, 0.8392], ["Zr", 0.0848, 0.6706, 0.6735], ["Ge", 0.644, 0.6392, 0.4944], ["O", 0.6317, 0.4139, 0.6591], ["Zr", 0.4719, 0.1373, 0.9122], ["O", 0.0591, 0.475, 0.9219], ["O", 0.4208, 0.7421, 0.8656], ["O", 0.4534, 0.2536, 0.9592], ["O", 0.2033, 0.9431, 0.8573], ["O", 0.1115, 0.6269, 0.9909], ["Ge", 0.2579, 0.6938, 0.5902], ["O", 0.0794, 0.3457, 0.7509], ["O", 0.1604, 0.8814, 0.771], ["O", 0.4461, 0.2945, 0.6105], ["O", 0.9989, 0.7871, 0.7164], ["O", 0.2433, 0.7088, 0.5376], ["Zr", 0.0911, 0.5692, 0.8685], ["Zr", 0.4005, 0.0719, 0.4988], ["Ge", 0.2734, 0.8726, 0.6572], ["O", 0.7217, 0.8288, 0.9034], ["O", 0.2566, 0.1832, 0.4604], ["O", 0.115, 0.6708, 0.6144], ["O", 0.3084, 0.8399, 0.6068], ["O", 0.391, 0.2349, 0.8713], ["O", 0.5519, 0.4945, 0.4596], ["O", 0.6659, 0.3958, 0.8316], ["O", 0.6413, 0.0318, 0.7523], ["O", 0.965, 0.9338, 0.8977], ["O", 0.9013, 0.078, 0.7063], ["O", 0.3816, 0.9684, 0.6784], ["Ge", 0.5431, 0.6494, 0.7485], ["O", 0.262, 0.4911, 0.8844], ["O", 0.2509, 0.7319, 0.6838], ["Zr", 0.1115, 0.1242, 0.5076], ["O", 0.4265, 0.494, 0.8255], ["O", 0.7612, 0.2968, 0.5342], ["O", 0.4344, 0.7215, 0.782], ["O", 0.8745, 0.8774, 0.4263], ["O", 0.8827, 0.3998, 0.7896], ["Ge", 0.7923, 0.0376, 0.669], ["O", 0.1291, 0.629, 0.4242], ["Zr", 0.3359, 0.1402, 0.6925], ["O", 0.8365, 0.1541, 0.7974], ["Zr", 0.7733, 0.5485, 0.8199], ["O", 0.6753, 0.15, 0.6676], ["O", 0.6401, 0.5266, 0.768], ["O", 0.4337, 0.9041, 0.524], ["Zr", 0.0113, 0.2593, 0.8043], ["O", 0.3083, 0.7555, 0.4591], ["O", 0.8122, 0.9844, 0.964], ["Ge", 0.8509, 0.8698, 0.9298], ["O", 0.0125, 0.7474, 0.8388], ["O", 0.0647, 0.0675, 0.5631], ["O", 0.6094, 0.6237, 0.985], ["O", 0.0841, 0.479, 0.6753], ["O", 0.1694, 0.7465, 0.9026], ["O", 0.0081, 0.058, 0.4595], ["Zr", 0.6157, 0.3527, 0.5058], ["O", 0.5584, 0.2083, 0.8043], ["Zr", 0.067, 0.7253, 0.7776], ["Zr", 0.3431, 0.8442, 0.9142], ["O", 0.427, 0.7718, 0.9606], ["O", 0.8759, 0.0297, 0.6246], ["O", 0.652, 0.596, 0.6137], ["O", 0.1018, 0.4138, 0.8332], ["O", 0.4355, 0.975, 0.8166], ["O", 0.7527, 0.5132, 0.5028], ["O", 0.3138, 0.0233, 0.9432], ["O", 0.8751, 0.9006, 0.7659], ["O", 0.8069, 0.3484, 0.7116], ["O", 0.3784, 0.368, 0.4252], ["Zr", 0.5226, 0.3855, 0.7804], ["O", 0.8899, 0.6294, 0.7701], ["O", 0.6522, 0.7717, 0.7613], ["O", 0.3265, 0.3443, 0.7781], ["O", 0.2114, 0.6431, 0.8177], ["O", 0.7677, 0.4695, 0.9526], ["O", 0.6183, 0.1142, 0.9881], ["Zr", 0.2853, 0.3535, 0.8417], ["O", 0.2898, 0.4834, 0.9649], ["O", 0.3701, 0.0983, 0.755], ["O", 0.8462, 0.6007, 0.6849], ["O", 0.6418, 0.1732, 0.8955], ["O", 0.6305, 0.1244, 0.4188], ["Ge", 0.0808, 0.8514, 0.8738], ["Zr", 0.2373, 0.0325, 0.803], ["Ge", 0.1394, 0.3494, 0.6481], ["O", 0.5213, 0.4502, 0.5458], ["Zr", 0.5061, 0.4737, 0.6023], ["Ge", 0.3078, 0.2384, 0.5914], ["O", 0.8853, 0.2763, 0.8665]]}, "definitions": "The barrier for holes is the channel's valence edge less the insulator's, and that for electrons is the insulator's conduction edge less the channel's. By our own rule, the glass's valence edge passes over one filled level for every 20 anions, which in oxides usually puts it 0.2 to 0.7 eV under the highest, and with nitrogen can put it further. Its conduction edge passes over up to as many empty levels that are spread over fewer than ten atoms.", "run_times": ["r²SCAN and HSE06 on the channel's crystal in our DFT code (8 atoms): 26 s on 16 vCPUs (Intel Xeon).", "melt, quench and vibrations of the glass with PET-MAD, 6 runs (105 atoms): 1,960 to 2,184 s each on 4 vCPUs (AMD EPYC).", "r²SCAN relaxation of the glass in our DFT code, 6 runs (105 atoms): 187 to 581 s each on 16 vCPUs (AMD EPYC, Intel Xeon).", "levels of the glass in our DFT code, once with HSE06 and twice with dielectric-dependent PBE0, 6 runs (105 atoms): 316 to 490 s each on 16 vCPUs (AMD EPYC).", "melt and quench of the insulator on the channel with PET-MAD, 10 runs (224 atoms): 482 to 1,218 s each on 16 vCPUs (AMD EPYC, Intel Xeon).", "r²SCAN relaxation of the stack in our DFT code, 10 runs (224 atoms): 126 to 474 s each on 16 vCPUs (AMD EPYC, Intel Xeon)."]}